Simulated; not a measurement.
{"formula": "Sr2NiPd", "space_group": "R3m", "property": "relaxed structure and formation energy", "method": {"name": "r²SCAN+rVV10", "program": "dft", "known_error": "On layered crystals in our tests, it missed measured formation enthalpies by 0.08 eV per atom and volumes by 1.9% on average. Its competing phases and elements may have used any of our builds. Put on one zero, their energies agreed within 0.13 meV per atom in nine of ten, but about one magnetic run in fifty ended in another state."}, "notes": ["A learned potential took the relaxation's first steps, and DFT finished it. No distortion of lower symmetry was looked for, except any that an order of spins or orbitals brings, so the crystal may be unstable against one.", "The hull is built from a list of measured and predicted phases of these elements, in the same method. Most of those were relaxed by a learned potential and then loosely by DFT, which in a few left the potential's cell as it was.", "In our tests the cohesive energies of 22 transition metals missed by 0.4 eV per atom on average, and a compound carries its elements' errors in proportion.", "The states at the Fermi level are averaged over about 0.1 eV.", "A label such as Sr1 counts that element's sites, in the structure's order.", "Our list of phases has no other structure of this formula, so none was compared."], "caution": "Some of these results are doubtful; see the notes after them.", "values": {"formation_energy_eV_per_atom": -0.249, "energy_above_hull_meV_per_atom": 80, "cohesive_energy_eV_per_atom": 3.56, "band_gap_eV": 0.0, "states_at_fermi_level_per_eV_per_atom": 0.4, "unenhanced_sommerfeld_coefficient_mJ_per_K2_per_mol_of_atoms": 0.94, "density_g_per_cm3": 4.62, "volume_Å3_per_atom": 30.56, "magnetic_order": "antiferromagnetic", "kind_of_order_is_decided_in_this_method": false, "net_moment_μB_per_formula_unit": 0.0, "dimensions_of_bonding": 2, "is_polar": true, "nearest_neighbours_Å": {"Ni–Pd": 2.45, "Sr–Ni": 3.15, "Sr–Pd": 3.15}, "neighbours": {"Sr1": "3 Ni at 3.15 Å and 3 Pd at 3.16 Å", "Sr2": "3 Pd at 3.15 Å and 3 Ni at 3.16 Å", "Ni": "3 Pd at 2.45 Å and 6 Sr (3 at 3.15 and 3 at 3.16 Å)", "Pd": "3 Ni at 2.45 Å and 6 Sr (3 at 3.15 and 3 at 3.16 Å)"}, "shortest_distances_of_other_pairs_Å": {"Sr–Sr": 3.98}, "lowest_mixture_of_other_formulas": [{"formula": "Sr7Pd3", "space_group": "Pnma", "share_of_atoms": 0.5, "formation_energy_eV_per_atom": -0.401, "structure_is_by_analogy": true}, {"formula": "Sr3Pd2", "space_group": "R-3", "share_of_atoms": 0.25, "formation_energy_eV_per_atom": -0.512, "structure_is_by_analogy": true}, {"formula": "Ni", "share_of_atoms": 0.25}], "energy_above_that_mixture_meV_per_atom": 80}, "structure": {"cell": {"a": 4.235, "c": 23.613}, "sites": [["Sr", "3a", 0, 0, 0], ["Sr", "3a", 0, 0, 0.1688], ["Ni", "3a", 0, 0, 0.4175], ["Pd", "3a", 0, 0, 0.7512]], "relaxed_in": "r²SCAN+rVV10", "before_relaxation": {"source": "a calculated one from the Alexandria database", "space_group": "R3m", "cell": {"a": 4.303, "c": 23.585}, "sites": [["Sr", "3a", 0, 0, 0], ["Sr", "3a", 0, 0, 0.1693], ["Ni", "3a", 0, 0, 0.4178], ["Pd", "3a", 0, 0, 0.7515]]}}, "notes_on_the_results": {"notes": ["The strongest bonds, judged by their lengths, form layers, and the shortest contact between those is Sr–Sr at 4.59 Å.", "The formation energy is relative to fcc Sr (ferromagnetic in r²SCAN+rVV10, unlike the real metal; the moments lower that metal by about 8 meV per Sr atom), ferromagnetic fcc Ni and fcc Pd (ferromagnetic in r²SCAN+rVV10, unlike the real metal; the moments lower that metal by about 10 meV per Pd atom).", "The magnetic order is undecided, since the lowest states are too close to rank with confidence. DFT often gives a metal weak moments that the real one lacks, so this one's may not be real."]}, "run_times": {"relaxation_and_ground_state": ["The learned potential PET-OMat, first guess at the structure, which DFT may not use (4 atoms): 7 s on 4 vCPUs (Intel Xeon).", "r²SCAN+rVV10 single point, 6 runs: from 9 s (4 atoms, 81 k-points, spin-polarised) to 25 s (8 atoms, 169 k-points, spin-polarised, light settings) on 4 vCPUs (AMD EPYC), summing to 92 s.", "r²SCAN+rVV10 single point (16 atoms, 128 k-points, spin-polarised, light settings): 78 s on 16 vCPUs (AMD EPYC).", "r²SCAN+rVV10 relaxation, 3 runs (spin-polarised): from 12 s (4 atoms, 392 k-points, 6 steps) to 59 s (8 atoms, 1,024 k-points, 4 steps) on 16 vCPUs (AMD EPYC), summing to 2.0 min.", "r²SCAN+rVV10 single point, 2 runs (8 atoms, 196 k-points, spin-polarised, light settings): 56 to 77 s each on 16 vCPUs (AMD EPYC).", "r²SCAN+rVV10 single point with band energies (8 atoms, 1,024 k-points, bands at 111 k-points, spin-polarised): 43 s on 16 vCPUs (AMD EPYC).", "Together these used 1.8 vCPU-hours."]}}